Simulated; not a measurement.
{"formula": "CaPdIO6", "space_group": "P-31c", "property": "Bader charges", "method": {"name": "r²SCAN, with Bader's analysis of the density", "program": "our DFT code", "known_error": "In our tests on over 100 crystals, our DFT code's and VASP's mean charges of an element differed by 0.01 e in the median, and by about 0.3 e at most, in perchlorates, where our DFT code's match a calculation with all the electrons."}, "notes": ["Sites are numbered by element in the order of the structure's list, and are given only where an element's atoms differ by 0.05 e or more.", "A range is over the atoms of one site, which the magnetic order or its distortion makes unlike.", "A Bader charge is not an oxidation state: in a salt it's usually smaller, and in an alloy it also counts how the atoms share the space.", "Our own script averages the atoms' charges, and gives any maximum of the density on a bond between two like atoms of a non-metal or metalloid to those atoms.", "The values leave out spin–orbit coupling.", "The remaining notes are on the crystal's structure and ground state.", "r²SCAN can choose the wrong magnetic order, or give one to a crystal that really has none."], "caution": "The crystal's structure or ground state is in some doubt; see the notes after the results.", "structure": {"cell": {"a": 5.259, "c": 9.911}, "sites": [["Ca", "2b", 0, 0, 0], ["Pd", "2c", "1/3", "2/3", 0.25], ["I", "2d", "2/3", "1/3", 0.25], ["O", "12i", 0.0293, 0.3788, 0.6418]], "relaxed_in": "r²SCAN", "starting_structure": "a calculated one from the Alexandria database"}, "values": {"mean_charges_e": {"Ca": 1.69, "Pd": 1.32, "I": 3.59, "O": -1.1}, "charges_of_unlike_sites_e": {"O": {"from": -1.13, "to": -1.06}}, "mean_basin_volumes_Å3": {"Ca": 12.4, "Pd": 12.8, "I": 8.6, "O": 14.2}}, "ground_state": {"method": "r²SCAN", "program": "our DFT code", "energy_above_hull_meV_per_atom": 29, "magnetic_order": "antiferromagnetic"}, "notes_on_the_results": {"notes": ["The remaining notes are on the crystal's structure and ground state.", "A distortion to a lower symmetry strains the crystal by up to 1.7% and shifts atoms by up to 0.07 Å, which is averaged out in the structure that is given.", "Without a U, the gap in r²SCAN of a compound with moments on an open d shell can be several times too narrow."]}, "run_times": {"this_property": ["Our DFT code, r²SCAN single point with Bader charges (36 atoms, 90 k-points, spin-polarised): 98 s on 16 vCPUs (Intel Xeon)."]}}